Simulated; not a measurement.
{"material": "amorphous SiO₂/largely crystalline HfO₂ with an oxide layer of 75% P and 25% La", "family": "dipole layers between amorphous silica and largely crystalline hafnia", "design": {"dopant": "La", "codopant": "P", "share": 75}, "added_cations_1e14_per_cm2": {"La": 1.81, "P": 5.44}, "method": "Learned potentials made this structure. NEP89 quenched the two films, and PET-MAD relaxed them, and then, with every mass set to 25 u, melted the middle of the stack at 5000 K, held it at 3200 K for 4.5 ps, cooled it to 1400 K in 9 ps and then to 100 K, and relaxed it. r²SCAN at 500 eV (PAW, Γ point, dipole correction) then relaxed it for up to 12 steps, towards 0.12 eV/Å. Atoms tagged 0 stayed where the potentials put them, and those tagged 2 moved as one body. The undoped stacks' and crystalline oxides' values were calculated beforehand in the DFT code, with the same PAW files. A threshold shift is the vacuum step of a blank, which is the same stack with a layer of HfO₂, less this stack's. In trials with P alone, no chain of bonds joined the silica to the hafnia in 3 of 16 cells. The shift of such a cell is that of two separate faces with the oxide between them, and not of a bonded gate stack.", "check_against_measurements": "This method missed its check: for six elements, differences between mean shifts were 0.32 V off, where 0.25 was allowed and predicting no change gives 0.44. That supports a large change's direction, and not its size. The other quantities are unchecked. No measured shift was compared for P.", "limits": "There is no silicon channel, gate metal or fixed charge, and the layer was put at the interface by hand. The potentials have no explicit long-range electrostatics. PET-MAD's energies favour large dipoles more than r²SCAN's do, so it probably exaggerates differences between layers. The slab's free faces can set its gap. The melt's height is fixed by an assumed volume for each oxide, which the added thickness mostly repeats.", "note": "This is one small glass. Its step scatters from glass to glass by 0.6 to 1.2 V, depending on the layer, so only the mean of many is a prediction. A state's shares are as the DFT code divides it among the atoms, and another division would give other shares.", "zero_of_the_shifts": "The blank only adds HfO₂ to HfO₂, which should shift nothing, yet its vacuum step lies 0.26 ± 0.05 V from that of the stack with no layer, for an unknown cause. So the zero of these shifts is unsure by about that much, and those from the blank were mostly more negative than the measured ones.", "threshold_shift_of_all_cells_V": {"mean": -0.51, "standard_error": 0.103, "cells": 127, "mean_from_the_stack_with_no_layer": -0.246}, "r2SCAN": {"vacuum_step_hafnia_less_silica_eV": -0.555, "slab_gap_eV": 4.301, "highest_filled_state_shares": {"O": 0.95, "Si": 0.01, "Hf": 0.04, "P": 0.0, "La": 0.0}, "lowest_empty_state_shares": {"O": 0.38, "Si": 0.0, "Hf": 0.61, "P": 0.0, "La": 0.01}, "threshold_shift_V": -1.351, "largest_force_left_eV_per_angstrom": 1.183, "dopants": {"La": {"effective_coordination_number": 4.82, "oxygen_bond_angstrom": 2.4, "share_of_its_oxygens_on_Si": 0.33, "share_of_its_oxygens_on_Hf": 0.42}, "P": {"effective_coordination_number": 3.91, "oxygen_bond_angstrom": 1.531, "share_of_its_oxygens_on_Si": 0.26, "share_of_its_oxygens_on_Hf": 0.43}}, "Si_O_Si_bridges": 43, "oxygens_on_one_Si": 10, "O_O_bonds": 0}, "structure_from_the_learned_potentials": {"cell_angstrom": [10.5, 10.5, 30.0], "elements": "O O O O O Si O Si O O O O Si O Si O Si O Si O O O O Si O Si Si Si O Si O O O Si O Si Si O Si Si O O Si O O Si O Si O O O O O O O Si Si O O O O Si O O O O O O Si O O Si O Hf O O O O Hf Hf O O Hf O O Hf O O Hf O Hf O O O O O Hf O Hf O O O O O O O Hf O O O Hf Hf Hf O O Hf O Hf Hf O O O Hf Hf Hf O O O O O O Hf Hf Hf O O Hf O O O O O O Hf O O P O P O P O O O P O O La O O P O O O O P O O La O", "tags": "00010111010101100110000000010110111000000010110111001100010111111011110112222121121122112121222212112222122121122112121222111122211211121111121211111111111111111111111111", "positions_angstrom": [[1.98, 3.914, 7.825], [7.871, 2.614, 7.943], [5.545, 5.747, 6.447], [5.217, 8.391, 10.341], [4.013, 0.08, 5.867], [1.113, 1.769, 11.716], [3.603, 5.653, 10.044], [0.778, 4.9, 11.483], [9.98, 6.447, 5.065], [7.318, 4.519, 12.63], [4.756, 4.007, 8.215], [5.114, 1.55, 11.883], [0.583, 4.335, 8.555], [7.364, 9.626, 9.617], [4.011, 9.011, 11.226], [0.914, 9.46, 8.805], [7.845, 2.907, 6.328], [0.727, 3.322, 11.735], [1.987, 0.061, 9.389], [8.814, 4.104, 5.807], [8.344, 1.584, 5.493], [6.611, 7.559, 8.124], [1.002, 4.284, 5.411], [5.262, 9.753, 6.483], [1.362, 9.98, 6.291], [8.335, 0.04, 6.015], [10.143, 5.045, 5.906], [9.502, 0.592, 15.764], [5.351, 8.254, 5.86], [6.158, 5.331, 11.761], [10.448, 1.14, 12.643], [2.798, 0.661, 8.119], [9.871, 5.506, 12.022], [8.02, 10.474, 10.834], [2.546, 1.578, 12.415], [9.176, 7.733, 5.704], [5.084, 4.227, 6.645], [10.095, 8.07, 7.0], [2.203, 3.553, 6.237], [0.196, 9.522, 7.356], [6.27, 3.27, 6.077], [4.989, 9.603, 8.07], [3.811, 2.522, 12.012], [9.394, 0.018, 7.27], [8.536, 1.376, 10.21], [4.358, 4.229, 9.743], [2.123, 1.965, 5.932], [3.404, 6.241, 11.552], [9.285, 10.32, 14.271], [5.716, 4.279, 10.608], [6.756, 10.362, 6.354], [8.835, 9.25, 5.086], [3.056, 7.795, 11.637], [4.67, 9.712, 12.551], [10.26, 2.956, 8.728], [2.582, 0.539, 6.519], [6.294, 7.138, 6.577], [3.119, 10.023, 10.382], [7.734, 7.048, 5.896], [4.842, 6.076, 12.334], [8.546, 3.994, 10.272], [8.412, 5.062, 11.493], [7.359, 6.268, 11.059], [2.096, 5.507, 12.229], [1.116, 1.123, 10.242], [10.331, 5.324, 7.508], [3.502, 3.047, 10.475], [0.857, 5.165, 9.898], [8.758, 2.709, 9.302], [4.034, 3.616, 13.117], [3.7, 4.014, 5.829], [6.072, 8.798, 9.039], [6.776, 7.375, 16.048], [1.771, 7.305, 23.407], [5.269, 0.622, 24.935], [0.021, 0.935, 23.108], [5.268, 3.429, 24.872], [10.381, 5.312, 20.454], [8.772, 2.055, 23.402], [9.417, 3.726, 17.02], [5.578, 9.977, 17.402], [1.769, 0.622, 24.93], [1.614, 6.275, 19.612], [2.12, 1.691, 17.213], [5.272, 8.682, 24.881], [5.272, 7.306, 23.411], [4.866, 5.904, 15.317], [1.738, 7.743, 21.141], [3.522, 9.971, 24.506], [1.954, 6.559, 15.209], [0.023, 9.973, 24.504], [10.134, 3.054, 18.731], [3.52, 0.936, 23.115], [8.771, 5.87, 24.932], [5.266, 5.868, 24.934], [7.025, 8.714, 22.93], [3.502, 3.057, 20.786], [0.021, 6.188, 23.112], [10.351, 9.035, 20.739], [7.336, 4.997, 20.214], [1.769, 5.869, 24.928], [3.52, 6.189, 23.112], [1.767, 3.429, 24.867], [7.02, 6.19, 23.119], [5.252, 2.079, 21.368], [3.514, 3.459, 22.917], [0.018, 4.718, 24.497], [7.583, 3.106, 16.604], [0.02, 8.709, 22.926], [8.653, 10.023, 20.442], [0.116, 3.293, 20.634], [3.517, 4.719, 24.498], [5.27, 2.054, 23.406], [1.695, 2.153, 21.281], [6.788, 1.996, 18.977], [7.022, 9.972, 24.51], [2.15, 4.45, 20.173], [1.77, 2.054, 23.399], [6.876, 3.04, 20.64], [1.774, 8.68, 24.876], [8.77, 3.43, 24.871], [0.016, 3.46, 22.914], [1.649, 10.363, 17.746], [5.558, 6.057, 19.645], [7.056, 8.947, 20.836], [8.788, 2.518, 21.224], [7.019, 3.463, 22.919], [7.021, 0.94, 23.121], [8.772, 8.681, 24.884], [10.208, 7.342, 16.043], [3.629, 6.843, 19.586], [7.019, 4.72, 24.503], [8.806, 6.228, 19.658], [3.773, 8.572, 20.721], [10.252, 7.733, 19.204], [8.776, 0.623, 24.932], [6.548, 1.548, 17.108], [0.018, 10.116, 16.651], [5.379, 7.372, 21.289], [5.288, 9.815, 20.619], [1.041, 10.183, 19.613], [3.53, 8.712, 22.925], [8.874, 5.585, 17.806], [8.772, 7.308, 23.412], [3.686, 2.157, 19.0], [3.431, 9.315, 18.686], [0.823, 6.327, 16.19], [4.991, 4.345, 20.341], [5.519, 6.643, 16.434], [4.461, 7.749, 16.983], [3.399, 2.524, 17.538], [3.166, 9.787, 16.403], [5.684, 5.75, 17.67], [0.339, 4.852, 15.952], [10.133, 10.127, 12.949], [4.596, 2.072, 16.681], [8.078, 0.258, 16.513], [3.04, 4.555, 14.913], [9.971, 2.101, 15.794], [5.819, 0.722, 14.239], [4.258, 9.265, 17.325], [7.139, 7.616, 19.239], [1.42, 6.36, 17.64], [0.782, 9.241, 13.054], [6.962, 0.084, 12.063], [5.647, 0.421, 12.818], [3.103, 3.965, 17.229], [9.213, 9.738, 11.702], [8.537, 8.354, 17.138], [8.74, 7.559, 21.343]]}, "structure_after_r2SCAN": {"cell_angstrom": [10.5, 10.5, 30.0], "elements": "O O O O O Si O Si O O O O Si O Si O Si O Si O O O O Si O Si Si Si O Si O O O Si O Si Si O Si Si O O Si O O Si O Si O O O O O O O Si Si O O O O Si O O O O O O Si O O Si O Hf O O O O Hf Hf O O Hf O O Hf O O Hf O Hf O O O O O Hf O Hf O O O O O O O Hf O O O Hf Hf Hf O O Hf O Hf Hf O O O Hf Hf Hf O O O O O O Hf Hf Hf O O Hf O O O O O O Hf O O P O P O P O O O P O O La O O P O O O O P O O La O", "tags": "00010111010101100110000000010110111000000010110111001100010111111011110112222121121122112121222212112222122121122112121222111122211211121111121211111111111111111111111111", "positions_angstrom": [[1.98, 3.914, 7.825], [7.871, 2.614, 7.943], [5.545, 5.747, 6.447], [5.16, 8.283, 10.284], [4.013, 0.08, 5.867], [1.074, 1.683, 11.739], [3.568, 5.528, 10.052], [0.732, 4.816, 11.51], [9.98, 6.447, 5.065], [7.299, 4.432, 12.651], [4.756, 4.007, 8.215], [5.076, 1.349, 11.81], [0.583, 4.335, 8.555], [7.27, 9.654, 9.58], [3.968, 8.884, 11.195], [0.914, 9.46, 8.805], [7.845, 2.907, 6.328], [0.648, 3.234, 11.808], [2.003, 0.037, 9.39], [8.814, 4.104, 5.807], [8.344, 1.584, 5.493], [6.611, 7.559, 8.124], [1.002, 4.284, 5.411], [5.262, 9.753, 6.483], [1.362, 9.98, 6.291], [8.335, 0.04, 6.015], [10.143, 5.045, 5.906], [9.157, 0.058, 15.464], [5.351, 8.254, 5.86], [6.14, 5.23, 11.772], [10.435, 0.926, 12.598], [2.798, 0.661, 8.119], [9.854, 5.45, 12.07], [7.995, 10.445, 10.776], [2.515, 1.576, 12.46], [9.176, 7.733, 5.704], [5.084, 4.227, 6.645], [10.095, 8.07, 7.0], [2.203, 3.553, 6.237], [0.196, 9.522, 7.356], [6.27, 3.27, 6.077], [4.989, 9.603, 8.07], [3.832, 2.398, 11.924], [9.394, 0.018, 7.27], [8.502, 1.363, 10.193], [4.355, 4.137, 9.742], [2.123, 1.965, 5.932], [3.389, 6.128, 11.557], [9.206, 9.807, 13.957], [5.711, 4.179, 10.608], [6.756, 10.362, 6.354], [8.835, 9.25, 5.086], [3.009, 7.677, 11.595], [4.71, 9.532, 12.513], [10.26, 2.956, 8.728], [2.582, 0.539, 6.519], [6.294, 7.138, 6.577], [3.116, 9.96, 10.387], [7.734, 7.048, 5.896], [4.85, 6.042, 12.275], [8.558, 3.956, 10.304], [8.397, 5.005, 11.538], [7.338, 6.184, 11.082], [2.099, 5.35, 12.209], [1.153, 1.12, 10.237], [10.331, 5.324, 7.508], [3.527, 2.882, 10.383], [0.824, 5.105, 9.932], [8.757, 2.702, 9.302], [4.127, 3.532, 12.958], [3.7, 4.014, 5.829], [6.028, 8.769, 9.029], [6.256, 6.939, 15.61], [1.171, 6.59, 22.904], [4.669, -0.093, 24.431], [-0.579, 0.221, 22.605], [4.668, 2.714, 24.369], [9.762, 4.617, 19.975], [8.172, 1.34, 22.899], [8.892, 3.175, 16.536], [5.083, 9.464, 16.974], [1.169, -0.092, 24.426], [1.009, 5.581, 19.148], [1.585, 1.294, 16.424], [4.672, 7.968, 24.378], [4.672, 6.592, 22.908], [4.296, 5.515, 14.846], [1.142, 7.021, 20.675], [2.922, 9.256, 24.003], [1.468, 5.97, 14.824], [-0.578, 9.258, 24.001], [9.622, 2.412, 18.227], [2.92, 0.222, 22.611], [8.171, 5.155, 24.429], [4.666, 5.154, 24.431], [6.425, 8.0, 22.426], [2.893, 2.34, 20.277], [-0.58, 5.474, 22.609], [9.798, 8.362, 20.261], [6.703, 4.312, 19.724], [1.169, 5.154, 24.424], [2.92, 5.475, 22.609], [1.167, 2.715, 24.364], [6.42, 5.475, 22.616], [4.644, 1.401, 20.847], [2.914, 2.744, 22.414], [-0.582, 4.004, 23.994], [7.076, 2.569, 16.097], [-0.58, 7.995, 22.423], [8.076, 9.283, 19.858], [-0.482, 2.61, 20.152], [2.917, 4.004, 23.995], [4.669, 1.34, 22.902], [1.098, 1.446, 20.785], [6.246, 1.357, 18.411], [6.422, 9.258, 24.007], [1.563, 3.784, 19.79], [1.169, 1.339, 22.895], [6.28, 2.335, 20.088], [1.174, 7.966, 24.373], [8.169, 2.716, 24.368], [-0.584, 2.746, 22.41], [1.284, 10.057, 17.502], [4.922, 5.345, 19.108], [6.478, 8.234, 20.343], [8.192, 1.817, 20.71], [6.419, 2.749, 22.416], [6.421, 0.225, 22.618], [8.172, 7.967, 24.381], [9.697, 6.791, 15.548], [3.016, 6.182, 19.066], [6.419, 4.005, 24.0], [8.184, 5.546, 19.202], [3.177, 7.882, 20.245], [9.67, 7.064, 18.749], [8.175, -0.092, 24.428], [6.069, 0.98, 16.494], [-0.349, 9.688, 16.453], [4.775, 6.634, 20.778], [4.709, 9.104, 20.229], [0.578, 9.538, 19.293], [2.929, 7.998, 22.421], [8.342, 5.006, 17.329], [8.172, 6.594, 22.909], [2.756, 1.3, 18.436], [2.94, 8.763, 18.285], [0.27, 5.735, 15.72], [4.359, 3.547, 19.588], [4.996, 6.204, 15.964], [3.927, 7.277, 16.541], [2.8, 1.984, 17.027], [2.671, 9.401, 16.053], [5.15, 5.23, 17.138], [-0.23, 4.289, 15.4], [10.144, 9.873, 12.711], [4.09, 1.618, 16.286], [7.685, -0.333, 16.067], [2.599, 3.985, 14.622], [9.505, 1.586, 15.366], [5.73, 0.591, 14.192], [3.751, 8.777, 16.923], [6.554, 6.93, 18.753], [0.791, 5.677, 17.188], [0.83, 9.039, 12.71], [7.012, 0.002, 12.092], [5.639, 0.261, 12.762], [2.621, 3.472, 17.007], [9.238, 9.616, 11.428], [8.087, 7.783, 16.768], [8.138, 6.862, 20.861]]}, "run_times": ["melt and quench of 2 cells with the learned potential PET-MAD, 64 runs (170 atoms): 2,454 to 5,757 s each on 4 vCPUs (AMD EPYC, Intel Xeon).", "r²SCAN relaxation, 128 runs (170 atoms): 108 to 1,222 s each on 16 vCPUs (AMD EPYC, Intel Xeon).", "HSE06 single point, 4 runs (170 atoms): 408 to 921 s each on 16 vCPUs (AMD EPYC, Intel Xeon)."]}